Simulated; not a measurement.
{"formula": "SrSiO3", "space_group": "Pna2_1", "property": "band gap", "method": {"name": "HSE06, without phonons or spin–orbit coupling, but for the values that name the coupling", "program": "dft"}, "caution": "The crystal's structure or ground state is in some doubt; see the notes after the results.", "values": {"band_gap_eV": 6.06, "gap_type": "direct", "valence_top_at": "Γ", "conduction_bottom_at": "Γ", "least_direct_gap_eV": 6.06, "band_gap_with_spin_orbit_eV": 6.06}, "structure": {"cell": {"a": 6.445, "b": 11.327, "c": 4.688}, "sites": [["Sr", "4a", 0.0908, 0.1326, 0], ["Si", "4a", 0.1404, 0.4682, 0.0655], ["O", "4a", 0.0793, 0.5028, 0.3993], ["O", "4a", 0.1659, 0.0527, 0.4878], ["O", "4a", 0.2066, 0.3327, 0.037]], "relaxed_in": "r²SCAN", "starting_structure": "a calculated one from the Alexandria database"}, "ground_state": {"method": "r²SCAN", "program": "dft", "energy_above_hull_meV_per_atom": 75, "band_gap_eV": 4.97, "magnetic_order": "none"}, "notes_on_the_results": {"notes": ["Spin–orbit coupling doesn't change the gap in r²SCAN on this structure, and so is taken not to change HSE06's.", "The remaining notes are on the crystal's structure and ground state.", "The crystal lies 75 meV per atom above another structure of this formula, a measured one (COD 2006166) in space group C2/c."], "on_the_method": {"known_error": "In our tests on 19 crystals other than halides to which it gave over 6 eV, HSE06 missed the measured gap, mostly an edge of absorption, by 0.65 eV on average, and was usually too narrow."}}, "run_times": {"this_property": ["HSE06 single point with band energies (20 atoms, 18 k-points, bands at 7 k-points): 21 s on 16 vCPUs (AMD EPYC).", "r²SCAN+SOC single point with band energies (20 atoms, 30 k-points, with a search for the band edges over many further k-points): 65 s on 16 vCPUs (AMD EPYC).", "Together these used 23 vCPU-minutes.", "Of these, the runs added for a study of the band edges with spin–orbit coupling (methods run: r²SCAN+SOC) used 17 vCPU-minutes.", "A calculation may also rest on runs that weren't added for it."]}}